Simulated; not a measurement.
{"step": "CHOH* → COH* + H*", "face": "CoSi₂(111)", "about": "Part of a network of reactions for the thermal atomic layer deposition of CoSi2 on itself. The slab was cut from the crystal at rev-vdW-DF2's lattice (a = 5.349 Å), and is 10.7 Å thick, with its lowest 50% of atoms held and Si outermost. In rev-vdW-DF2 it had the lowest surface energy of 18 endings of 9 low-index faces that aren't polar, each in its smallest cell, at chemical potentials midway between those of the film's equilibria with its two neighbouring solids. In rev-vdW-DF2's tests of this slab with Cl, CO and an adatom, a finer k-mesh than the energies' moved an energy of adsorption by up to 0.02 eV (1.6%), a wider cell (where the site was the same) by 0.01 eV (1.2%), and more held layers by 0.09 eV (7.5%), where the percentages are of those energies' mean size.", "method": "Plane-wave PAW DFT in our DFT code. rev-vdW-DF2 made the structures and vibrations, from starts that learned potentials proposed, and r²SCAN+rVV10, optB88-vdW and RPBE are single points on those structures. optB88-vdW is close kin to rev-vdW-DF2, so their agreement shows little, and RPBE has no dispersion, so it binds large fragments too weakly. A star marks what is adsorbed. Each fragment is alone in its cell on a clean face, where a film that grows is crowded and rough. Energies are electronic, with no zero-point energy unless they say so. The slab is Co36Si72, with its lowest 54 atoms held, in a cell of 1.12 nm² by 27.5 Å, with a dipole correction. Its k-mesh is 2×2 shifted for structures and 3×3 shifted for energies, which are extrapolated from a Gaussian smearing of 0.2 eV. Each energy had a search for lower electronic states. rev-vdW-DF2's also tested for a magnet, and the other methods have spin only where it found one. Wavenumbers are with the slab held still, so by the reduced mass the stretch of a bond to one of its atoms is too low, by up to about half where that atom is much the lighter. Reactants and products are each at their lowest found, and apart, from runs that aren't among those timed here. Atoms count as bonded within 1.22 times the sum of their covalent radii plus 0.1 Å, and hollows of different stacking aren't told apart.", "search": "The learned potential PET-MAD began 18 scans and 40 guesses with the bonds half made, and refined the lowest, which it also tried at 24 other places. Another learned potential climbed from 32 copies of the lowest tops. DFT tried 4 of the lowest paths, and a lower one may exist. Moves between sites and conformers are taken to be faster than the step. One calculator jumped between all these structures, which is the likely cause of any warning on its trajectory's energy.", "known_errors": ["Against 15 barriers of small molecules on Ru, Rh, Ir and NiAl, derived from measurements (three are those of functionals that match molecular beams, one of them RPBE), the mean absolute error was 0.41 eV (46% of the mean size) in rev-vdW-DF2, 0.50 (55%) in r²SCAN+rVV10, 0.35 (39%) in optB88-vdW and 0.16 (18%) in RPBE. On average rev-vdW-DF2 put the 7 from the gas 0.56 eV (77%) too low, the 5 splittings on the surface 0.29 eV (31%) too low and the 3 recombinations 0.28 eV (22%) too high. In rev-vdW-DF2, 29 differences between them of over 0.2 eV (0.87 on average) were 58% off, and 86% had the right sign. So rev-vdW-DF2 missed our pass mark (0.2 eV and 25%, with differences under 50% off and 85% right in sign). RPBE met it. Trends between faces are barely tested. No measured case had a halogen, a precursor or a large ligand, or was on Mo or a silicide.", "A random 162 steps were searched again on PET-MAD alone, about three times as hard and from another seed. In rev-vdW-DF2 its top was over 0.1 eV lower (about 14% of a typical barrier) in 24, and that much higher in 11. Only 10 of the lower ones were converged saddles that lead to the products, and those were at most 0.5 eV lower.", "As a test of the program alone, VASP made r²SCAN+rVV10 single points on the same structures for 1099 steps of smaller fragments without spin. Its barriers differed from our DFT code's by a mean 0.004 eV (0.6% of their mean size), and by at most 0.03."], "outcome": "The top is a saddle that was converged on DFT's forces, with a negative curvature along its mode. DFT relaxations from its two sides gave the structures before and after it. Those could stop at 0.05 eV/Å, so either may be a shelf and no true minimum.", "top_above_the_reactants_eV": {"rev-vdW-DF2": 1.18, "r²SCAN+rVV10": 1.16, "optB88-vdW": 1.24, "RPBE": 1.2, "range": "0.08 eV, 7% of their mean size (0.08 eV without RPBE)"}, "reaction_energy_eV": {"rev-vdW-DF2": 0.31, "r²SCAN+rVV10": 0.23, "optB88-vdW": 0.36, "RPBE": 0.3, "range": "0.13 eV, 43% of their mean size (0.13 eV without RPBE)", "signs": "agree"}, "rates": {"about": "By transition-state theory, at kT/h over the highest in free energy of the top and the two sides, with no tunnelling, diffusion or count of equivalent paths. Where two fragments meet, a constant is per site, and is to be multiplied by both coverages. The adsorbate's atoms vibrate harmonically on a rigid slab, with imaginary modes and those under 50 cm⁻¹ raised to that, which understates the entropy of what is loosely bound.", "°C": [200, 300, 400], "forward": {"rev-vdW-DF2_zero_point_change_to_the_top_eV": -0.14, "rev-vdW-DF2_prefactor_over_the_top_at_300_°C_per_s": "3.7e+12", "log10_rate_constant_per_s": {"rev-vdW-DF2": [1.5, 3.4, 4.8], "r²SCAN+rVV10": [1.6, 3.6, 4.9], "optB88-vdW": [0.8, 2.9, 4.4], "RPBE": [1.2, 3.2, 4.7], "range": [0.8, 0.7, 0.5], "range_without_RPBE": [0.8, 0.7, 0.5]}}, "backward": {"rev-vdW-DF2_zero_point_change_to_the_top_eV": -0.03, "rev-vdW-DF2_prefactor_over_the_top_at_300_°C_per_s": "6.9e+12", "log10_rate_constant_per_s": {"rev-vdW-DF2": [3.9, 5.5, 6.6], "r²SCAN+rVV10": [3.1, 4.9, 6.1], "optB88-vdW": [3.7, 5.3, 6.5], "RPBE": [3.6, 5.2, 6.4], "range": [0.8, 0.6, 0.5], "range_without_RPBE": [0.8, 0.6, 0.5]}}}, "in_rev-vdW-DF2": {"apart": {"CHOH*": "C to 1 Co and 1 Si", "COH*": "C to 1 Co and 1 Si", "H*": "H to 1 Co and 1 Si"}, "along_the_path": {"before": {"eV_against_the_top_on_the_structures_mesh": -1.07, "parting_C1–H2_Å": 1.1, "bonded": "C to 1 Co and 1 Si"}, "top": {"eV_against_the_top_on_the_structures_mesh": 0.0, "parting_C1–H2_Å": 1.46, "bonded": "C to 1 Co and 1 Si; H to 1 Co"}, "after": {"eV_against_the_top_on_the_structures_mesh": -0.25, "parting_C1–H2_Å": 2.15, "bonded": "C to 1 Co and 1 Si; H to 1 Co and 1 Si"}}, "at_the_top": {"bonds_to_the_slab_Å": {"C1–Si(s)": [1.84], "C1–Co(s)": [1.85], "H2–Co(s)": [1.57]}, "own_bonds_Å": {"C1–O3": 1.32, "O3–H4": 0.99}, "bader_charge_e": -0.77, "bader_charges_e": {"C1": -0.17, "H2": -0.08, "O3": -1.07, "H4": 0.56}, "work_function_eV": {"clean": 5.15, "with_it": 4.71}, "d_band_centre_of_the_bonded_atoms_when_clean_eV": -1.26, "largest_move_of_a_slab_atom_Å": 0.33, "wavenumbers_cm-1": "705i 87 205 379 453 510 568 654 1212 1320 1723 3379", "structure_Å": "C1 0.00 0.00 1.20; H2 0.95 -1.11 1.06; O3 -0.53 -0.14 2.40; H4 -0.84 -1.07 2.54; Co(s) 0.28 -0.97 -0.35; Si(s) 0.31 1.47 0.14"}}, "run_times": ["a search for a fragment's poses with the learned potential PET-MAD (112 atoms): 250 s on 16 vCPUs (AMD EPYC).", "a search for a step's saddles with the learned potential PET-MAD (112 atoms): 1,566 s on 16 vCPUs (AMD EPYC).", "rev-vdW-DF2 search for a saddle and its ends in our DFT code, with the learned potential PET-MAD choosing the steps, 2 runs (112 atoms): 688 to 1,130 s each on 16 vCPUs (AMD EPYC).", "rev-vdW-DF2 relaxation of a slab in our DFT code (108 atoms): 32 s on 16 vCPUs (AMD EPYC).", "rev-vdW-DF2 single point on a slab in our DFT code, with a search for lower electronic states, 3 runs (108 to 112 atoms): 19 to 402 s each on 16 vCPUs (AMD EPYC).", "r²SCAN+rVV10 single point on a slab in our DFT code, with a search for lower electronic states, 2 runs (108 to 112 atoms): 115 to 169 s each on 16 vCPUs (AMD EPYC).", "optB88-vdW single point on a slab in our DFT code, with a search for lower electronic states, 2 runs (108 to 112 atoms): 45 to 149 s each on 16 vCPUs (AMD EPYC, Intel Xeon).", "RPBE single point on a slab in our DFT code, with a search for lower electronic states, 2 runs (108 to 112 atoms): 34 to 53 s each on 16 vCPUs (AMD EPYC).", "searches for saddles and their ends with a learned potential, and not DFT (112 atoms): 18 s on one shared H100.", "rev-vdW-DF2 force constants of an adsorbate by finite differences in our DFT code (112 atoms): 463 s on 16 vCPUs (AMD EPYC)."]}